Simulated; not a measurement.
{"material": "amorphous Al₁O₁.₀₉N₀.₂₇ on monolayer MoSe₂", "family": "amorphous insulators on monolayer channels", "design": {"channel": "MoSe2", "host": "Al", "guest": null, "share": 0.3, "nitrogen": 0.2}, "what": "one periodic stack of amorphous Al₁O₁.₀₉N₀.₂₇ and monolayer MoSe₂, with two interfaces", "formula": "Al64Mo12H8N18O73Se24", "method": "A stack is periodic, with one perfect trigonal prismatic sheet of 12 formula units between the two faces of a film of the insulator. The film was melted and quenched alone by the learned potential PET-MAD, with every mass set to 25 u, and four hydrogens on each face, which extra anions balance (two H₂O in an oxide). Restraints kept it within 21 Å, the anions apart, and each hydrogen on an anion near its face. That potential, with D3's dispersion, laid the sheet on the film and set the stack's height. Then r²SCAN+rVV10 relaxed its atoms for up to about eight steps at Γ, and r²SCAN at one other k-point lined up the sheet and the film's middle by the potentials at their atoms. The insulator's edges are medians over 6 cells of the glass alone, which PET-MAD quenched and r²SCAN relaxed. They are from PBE0 with 1/ε∞ of exact exchange, in one snapshot of PET-MAD's zero-point and 300 K vibrations. The sheet is cut from the 2H crystal, as r²SCAN+rVV10 relaxes that. Its edges are the free sheet's in HSE06, each moved as spin–orbit coupling moves r²SCAN's. The code is our DFT code, but for the crystal, the spin–orbit shifts and the glass's ε∞, which are VASP's.", "check_against_measurements": {"summary": "This method failed its check, against 20 barriers for holes by photoemission on MoS₂ and WS₂ of one or more layers. A change of insulator was 1.31 eV off (root mean square), where 0.5 was allowed and predicting no change gives 1.28. The values were 1.0 eV off, and the worst, one each of TiO₂ and ZnO, 2.5 eV. Three changes of channel on silica were 0.95 eV off, against 0.57. Six conduction edges by internal photoemission were from 0.4 eV too low to 1.4 eV too high. These figures are from before hydrogen was tethered to the anions in the melt. The channel's gap, which the barrier for electrons subtracts, is unchecked, as are the density, the permittivity and the bonds.", "properties": {}}, "caveats": ["The barriers rest on the dipoles of the film's faces, which the potential and the assumed amount of hydrogen set, and the standard errors leave that out. The potential feels no long-range field, and nothing keeps a film unpolarised. So a stack's barriers are for the film's middle, between faces whose own can differ by 2 eV. An insulator that is grown on a sheet may meet it quite differently, and its screening of the sheet's gap isn't included.", "A stack has a gap if r²SCAN gives it over 0.3 eV at its one k-point. The others are averaged in, and the mean is unsound if they are the majority.", "By our own rule, a cell is partly crystallised if its cations' strongest Bragg peak is over half a perfect crystal's. Glassy ones have 0.15 to 0.4 of it, and some lie between.", "The hybrid's gaps of these glasses can miss those of real films by about 2 eV either way. Silica's is 9.9 eV against a measured 8.9 (Afanas'ev and Stesmans, 2000).", "The quick quench leaves defects in some films, such as molecules of water, or silicon with under four anions."], "this_stack": {"electron_barrier_ev": 1.78, "hole_barrier_ev": 2.343, "r2scan_gap_at_one_k_point_ev": 1.94}, "mean_of_all_stacks": {"electron_barrier_ev": 1.504, "hole_barrier_ev": 2.623, "percent_with_a_gap": 100.0}, "partly_crystallised": false, "strongest_bragg_peak_of_the_cations": 0.201, "closest_pair_across_without_hydrogen": {"atoms": "Se–O", "angstrom": 2.81}, "hydrogens_on_no_anion": 0, "oxygens_with_two_or_more_hydrogens": 0, "quench_ps": 14.4, "structure_from_learned_potential": {"lattice_angstrom": [[11.46, 0.0, 0.0], [-5.73, 9.924, 0.0], [0.0, 0.0, 25.985]], "sites_fractional": [["Mo", 0.2083, 0.6682, 0.0658], ["Se", 0.8741, 0.3354, 0.0012], ["Se", 0.8738, 0.336, 0.1287], ["Mo", 0.3747, 0.0028, 0.0662], ["Se", 0.0427, 0.6694, 0.0016], ["Se", 0.0408, 0.6688, 0.1289], ["Mo", 0.2072, 0.1701, 0.0664], ["Se", 0.8748, 0.8357, 0.0012], ["Se", 0.8753, 0.8353, 0.1284], ["Mo", 0.3729, 0.5001, 0.0656], ["Se", 0.0411, 0.1685, 0.0016], ["Se", 0.0392, 0.1687, 0.1297], ["Mo", 0.5435, 0.8363, 0.0668], ["Se", 0.2074, 0.5015, 0.0021], ["Se", 0.2068, 0.501, 0.1293], ["Mo", 0.5403, 0.335, 0.0654], ["Se", 0.2086, 0.005, 0.003], ["Se", 0.2066, 0.0017, 0.1296], ["Mo", 0.7085, 0.6682, 0.065], ["Se", 0.3733, 0.3346, 0.0019], ["Se", 0.3749, 0.3358, 0.1297], ["Mo", 0.8747, 0.0025, 0.0654], ["Se", 0.5406, 0.669, 0.0025], ["Se", 0.5408, 0.6662, 0.1289], ["Mo", 0.7076, 0.1699, 0.065], ["Se", 0.3787, 0.8359, 0.0041], ["Se", 0.3747, 0.8353, 0.13], ["Mo", 0.8742, 0.5017, 0.0649], ["Se", 0.5395, 0.1673, 0.0017], ["Se", 0.541, 0.1695, 0.1295], ["Mo", 0.0418, 0.8362, 0.065], ["Se", 0.7072, 0.5011, 0.0013], ["Se", 0.708, 0.5021, 0.1286], ["Mo", 0.0401, 0.3348, 0.0653], ["Se", 0.7076, 0.0016, 0.0019], ["Se", 0.7097, 0.0062, 0.1288], ["O", 0.9204, 0.8578, 0.4038], ["O", 0.2026, 0.9158, 0.7447], ["Al", 0.9561, 0.2837, 0.3742], ["O", 0.6433, 0.2798, 0.6047], ["Al", 0.4488, 0.4186, 0.3973], ["Al", 0.8118, 0.9948, 0.536], ["O", 0.9267, 0.3072, 0.442], ["Al", 0.419, 0.4836, 0.2897], ["Al", 0.0499, 0.886, 0.6145], ["O", 0.0842, 0.6139, 0.5936], ["Al", 0.7609, 0.5217, 0.4192], ["O", 0.5721, 0.4743, 0.2672], ["Al", 0.2294, 0.516, 0.391], ["Al", 0.9912, 0.5721, 0.3424], ["N", 0.6537, 0.182, 0.4996], ["Al", 0.1209, 0.4667, 0.8185], ["O", 0.7469, 0.5835, 0.4777], ["Al", 0.9616, 0.6126, 0.632], ["O", 0.5833, 0.7525, 0.6236], ["Al", 0.3226, 0.4166, 0.7895], ["O", 0.0893, 0.3925, 0.5458], ["Al", 0.0115, 0.637, 0.5326], ["O", 0.1883, 0.4162, 0.4518], ["Al", 0.1551, 0.7642, 0.8728], ["Al", 0.6547, 0.7752, 0.2792], ["Al", 0.1903, 0.1148, 0.5105], ["Al", 0.1955, 0.8026, 0.6932], ["O", 0.0089, 0.7734, 0.8571], ["O", 0.0625, 0.4666, 0.3605], ["Al", 0.391, 0.1877, 0.8261], ["Al", 0.3172, 0.4442, 0.4992], ["O", 0.7624, 0.258, 0.7199], ["N", 0.2123, 0.9024, 0.3971], ["O", 0.5363, 0.3543, 0.5409], ["Al", 0.2263, 0.2815, 0.3434], ["O", 0.7342, 0.9018, 0.3294], ["Al", 0.5226, 0.3426, 0.6107], ["O", 0.5976, 0.4737, 0.6555], ["Al", 0.4104, 0.6928, 0.7428], ["Al", 0.7493, 0.0067, 0.8445], ["O", 0.6018, 0.0135, 0.8746], ["O", 0.4743, 0.6761, 0.8785], ["Al", 0.8643, 0.8599, 0.3411], ["O", 0.6914, 0.3174, 0.8213], ["O", 0.2559, 0.3678, 0.725], ["Al", 0.866, 0.7736, 0.8343], ["N", 0.928, 0.72, 0.5861], ["O", 0.7919, 0.0086, 0.4243], ["Al", 0.5782, 0.6211, 0.6603], ["Al", 0.6921, 0.002, 0.3711], ["O", 0.7501, 0.4866, 0.7554], ["O", 0.1883, 0.4919, 0.6321], ["Al", 0.8375, 0.7259, 0.525], ["N", 0.3364, 0.2251, 0.3764], ["O", 0.6453, 0.6497, 0.5465], ["N", 0.6258, 0.9181, 0.5501], ["Al", 0.0802, 0.1567, 0.8295], ["O", 0.0574, 0.2182, 0.3559], ["N", 0.1081, 0.2288, 0.641], ["O", 0.9996, 0.7571, 0.4903], ["O", 0.344, 0.805, 0.7221], ["Al", 0.0362, 0.3047, 0.4875], ["Al", 0.8169, 0.3759, 0.7698], ["Al", 0.9219, 0.9859, 0.4488], ["Al", 0.7466, 0.2656, 0.6525], ["O", 0.1646, 0.3329, 0.8256], ["O", 0.7356, 0.9246, 0.6977], ["O", 0.0952, 0.7174, 0.3106], ["O", 0.9769, 0.4243, 0.787], ["O", 0.9324, 0.6239, 0.3979], ["N", 0.4561, 0.4655, 0.4622], ["Al", 0.6996, 0.2968, 0.3428], ["Al", 0.1703, 0.8884, 0.3225], ["N", 0.2088, 0.1115, 0.8576], ["O", 0.107, 0.0609, 0.451], ["O", 0.1124, 0.1155, 0.764], ["O", 0.2599, 0.8818, 0.9195], ["Al", 0.7054, 0.5394, 0.313], ["O", 0.3439, 0.1316, 0.4794], ["N", 0.157, 0.5934, 0.8744], ["O", 0.5203, 0.9472, 0.3761], ["O", 0.2411, 0.2807, 0.532], ["O", 0.2994, 0.6845, 0.4136], ["Al", 0.0309, 0.7919, 0.4248], ["O", 0.8169, 0.4698, 0.3178], ["Al", 0.3346, 0.6834, 0.8469], ["N", 0.2991, 0.5708, 0.7915], ["Al", 0.2589, 0.0792, 0.4186], ["O", 0.7565, 0.8505, 0.8536], ["N", 0.3315, 0.8391, 0.8329], ["O", 0.8728, 0.4696, 0.5277], ["O", 0.9296, 0.1542, 0.7098], ["Al", 0.7683, 0.3158, 0.554], ["Al", 0.073, 0.9534, 0.7399], ["O", 0.3747, 0.1911, 0.6265], ["Al", 0.0444, 0.3354, 0.6098], ["N", 0.0272, 0.934, 0.3044], ["Al", 0.9526, 0.0659, 0.6527], ["O", 0.2166, 0.8915, 0.6358], ["O", 0.4546, 0.097, 0.7812], ["Al", 0.7507, 0.2333, 0.4373], ["Al", 0.3664, 0.8682, 0.4056], ["Al", 0.8269, 0.8447, 0.7134], ["O", 0.6997, 0.0701, 0.7884], ["O", 0.8501, 0.8803, 0.5053], ["O", 0.9223, 0.1077, 0.8503], ["O", 0.7672, 0.7106, 0.3045], ["N", 0.77, 0.1917, 0.3632], ["Al", 0.7509, 0.0896, 0.7216], ["O", 0.3789, 0.4079, 0.6156], ["Al", 0.5458, 0.7276, 0.556], ["O", 0.7067, 0.35, 0.4113], ["O", 0.4359, 0.0459, 0.5555], ["O", 0.4163, 0.8825, 0.4744], ["Al", 0.299, 0.4515, 0.6633], ["O", 0.7292, 0.6794, 0.6972], ["O", 0.9134, 0.8505, 0.772], ["Al", 0.3188, 0.7045, 0.4823], ["O", 0.0276, 0.6894, 0.6911], ["O", 0.4688, 0.1356, 0.8733], ["Al", 0.6337, 0.4437, 0.8078], ["O", 0.4907, 0.6503, 0.2742], ["O", 0.1606, 0.6451, 0.5071], ["O", 0.8421, 0.0043, 0.6027], ["N", 0.4487, 0.3646, 0.8074], ["Al", 0.3487, 0.9223, 0.7723], ["Al", 0.3111, 0.0321, 0.5974], ["N", 0.1593, 0.0388, 0.5736], ["Al", 0.4968, 0.1951, 0.5136], ["O", 0.7292, 0.8652, 0.2243], ["N", 0.992, 0.9378, 0.6761], ["Al", 0.587, 0.5075, 0.506], ["Al", 0.5399, 0.9953, 0.5194], ["Al", 0.7462, 0.5326, 0.6927], ["Al", 0.1955, 0.5675, 0.5659], ["Al", 0.6079, 0.7074, 0.8328], ["O", 0.6994, 0.6155, 0.8321], ["O", 0.5602, 0.2626, 0.3074], ["O", 0.9504, 0.1317, 0.5042], ["O", 0.6289, 0.5084, 0.3753], ["Al", 0.3863, 0.1887, 0.3111], ["O", 0.6664, 0.0742, 0.6583], ["Al", 0.6716, 0.9358, 0.6282], ["O", 0.8287, 0.4644, 0.658], ["N", 0.338, 0.4654, 0.3556], ["O", 0.3012, 0.0238, 0.293], ["O", 0.5589, 0.7572, 0.7789], ["N", 0.3671, 0.6178, 0.5327], ["Al", 0.6008, 0.1364, 0.8255], ["Al", 0.245, 0.2318, 0.6003], ["O", 0.3164, 0.297, 0.2824], ["Al", 0.4173, 0.9648, 0.8879], ["Al", 0.1037, 0.2246, 0.7162], ["O", 0.4328, 0.5981, 0.6934], ["O", 0.8705, 0.2844, 0.6045], ["H", 0.6763, 0.8213, 0.1943], ["H", 0.5539, 0.3819, 0.2628], ["H", 0.0047, 0.9024, 0.2671], ["H", 0.074, 0.0359, 0.301], ["H", 0.2336, 0.1415, 0.8951], ["H", 0.1312, 0.5485, 0.9097], ["H", 0.1645, 0.0089, 0.8616], ["H", 0.49, 0.6773, 0.9154]]}, "structure_after_r2scan": {"lattice_angstrom": [[11.46, 0.0, 0.0], [-5.73, 9.924, 0.0], [0.0, 0.0, 25.985]], "sites_fractional": [["Mo", 0.2596, 0.7106, 0.0653], ["Se", 0.926, 0.3776, 0.0015], ["Se", 0.9263, 0.3764, 0.1298], ["Mo", 0.4266, 0.0446, 0.0654], ["Se", 0.0905, 0.7084, 0.0024], ["Se", 0.0936, 0.711, 0.1297], ["Mo", 0.2599, 0.2111, 0.066], ["Se", 0.9269, 0.8772, 0.0011], ["Se", 0.9267, 0.8767, 0.1295], ["Mo", 0.4256, 0.5429, 0.0649], ["Se", 0.0933, 0.2102, 0.0015], ["Se", 0.0926, 0.2105, 0.1296], ["Mo", 0.5941, 0.8771, 0.0657], ["Se", 0.259, 0.5434, 0.0014], ["Se", 0.2597, 0.5436, 0.1292], ["Mo", 0.5929, 0.3774, 0.0657], ["Se", 0.2595, 0.0453, 0.002], ["Se", 0.2599, 0.044, 0.1298], ["Mo", 0.76, 0.7105, 0.0654], ["Se", 0.4261, 0.376, 0.0013], ["Se", 0.4264, 0.378, 0.1298], ["Mo", 0.9267, 0.0434, 0.0654], ["Se", 0.5932, 0.7104, 0.0014], ["Se", 0.5915, 0.7083, 0.1289], ["Mo", 0.7597, 0.211, 0.0653], ["Se", 0.4289, 0.878, 0.0022], ["Se", 0.4266, 0.8773, 0.1294], ["Mo", 0.9255, 0.543, 0.0663], ["Se", 0.5934, 0.2115, 0.0015], ["Se", 0.593, 0.2108, 0.1296], ["Mo", 0.0933, 0.8774, 0.0653], ["Se", 0.7601, 0.5435, 0.0017], ["Se", 0.759, 0.5442, 0.13], ["Mo", 0.0924, 0.3768, 0.0654], ["Se", 0.7605, 0.044, 0.0014], ["Se", 0.7603, 0.045, 0.1289], ["O", 0.9053, 0.8446, 0.4035], ["O", 0.1924, 0.905, 0.7456], ["Al", 0.9424, 0.2733, 0.3732], ["O", 0.6298, 0.2696, 0.6047], ["Al", 0.4365, 0.4109, 0.3964], ["Al", 0.7992, 0.9843, 0.5359], ["O", 0.9126, 0.2963, 0.4411], ["Al", 0.4095, 0.4759, 0.288], ["Al", 0.0367, 0.876, 0.6149], ["O", 0.0701, 0.6014, 0.593], ["Al", 0.7472, 0.5125, 0.4191], ["O", 0.5621, 0.4638, 0.2671], ["Al", 0.2164, 0.5056, 0.3901], ["Al", 0.9777, 0.5619, 0.3423], ["N", 0.6401, 0.1712, 0.4991], ["Al", 0.111, 0.4576, 0.818], ["O", 0.7333, 0.5749, 0.4776], ["Al", 0.9514, 0.6026, 0.6329], ["O", 0.5703, 0.7446, 0.624], ["Al", 0.3127, 0.4063, 0.7896], ["O", 0.0747, 0.3785, 0.5457], ["Al", 0.9972, 0.6241, 0.5324], ["O", 0.1746, 0.4049, 0.4509], ["Al", 0.1475, 0.7565, 0.8746], ["Al", 0.6476, 0.767, 0.2755], ["Al", 0.1769, 0.1026, 0.5099], ["Al", 0.1867, 0.7932, 0.6939], ["O", 0.0024, 0.7691, 0.859], ["O", 0.0491, 0.4567, 0.3599], ["Al", 0.3814, 0.1774, 0.8274], ["Al", 0.3028, 0.4317, 0.4989], ["O", 0.748, 0.2488, 0.7203], ["N", 0.198, 0.892, 0.3966], ["O", 0.5227, 0.3438, 0.5404], ["Al", 0.2147, 0.2739, 0.3417], ["O", 0.7174, 0.8923, 0.3269], ["Al", 0.5076, 0.3317, 0.6103], ["O", 0.583, 0.4629, 0.655], ["Al", 0.4012, 0.6827, 0.743], ["Al", 0.7402, 0.9981, 0.8451], ["O", 0.5949, 0.0052, 0.8755], ["O", 0.4668, 0.6692, 0.878], ["Al", 0.8486, 0.8525, 0.3413], ["O", 0.6822, 0.309, 0.8219], ["O", 0.2449, 0.357, 0.7249], ["Al", 0.8574, 0.7648, 0.8356], ["N", 0.9151, 0.7089, 0.5869], ["O", 0.7797, 0.9947, 0.4213], ["Al", 0.5655, 0.6116, 0.6598], ["Al", 0.6775, 0.9922, 0.37], ["O", 0.7369, 0.4768, 0.7553], ["O", 0.1737, 0.4781, 0.6318], ["Al", 0.825, 0.7153, 0.5256], ["N", 0.3239, 0.2171, 0.3755], ["O", 0.6309, 0.6381, 0.5476], ["N", 0.6132, 0.9081, 0.5499], ["Al", 0.0701, 0.1475, 0.8298], ["O", 0.0459, 0.2108, 0.3545], ["N", 0.0921, 0.2134, 0.6415], ["O", 0.9864, 0.7455, 0.4904], ["O", 0.3349, 0.7957, 0.7232], ["Al", 0.0217, 0.294, 0.4867], ["Al", 0.8063, 0.3684, 0.7698], ["Al", 0.9076, 0.9735, 0.4484], ["Al", 0.7332, 0.2565, 0.6528], ["O", 0.1543, 0.3235, 0.8256], ["O", 0.7383, 0.9233, 0.6957], ["O", 0.0813, 0.7074, 0.3104], ["O", 0.9665, 0.4161, 0.7867], ["O", 0.9188, 0.6126, 0.3979], ["N", 0.4434, 0.4574, 0.4615], ["Al", 0.6864, 0.2877, 0.3418], ["Al", 0.1549, 0.8781, 0.322], ["N", 0.198, 0.1007, 0.8582], ["O", 0.0928, 0.0491, 0.4504], ["O", 0.1008, 0.1051, 0.7644], ["O", 0.2545, 0.8723, 0.9217], ["Al", 0.6954, 0.5331, 0.3126], ["O", 0.3309, 0.1212, 0.4785], ["N", 0.1461, 0.584, 0.8743], ["O", 0.5063, 0.9394, 0.3769], ["O", 0.2273, 0.2682, 0.5314], ["O", 0.2853, 0.6739, 0.4131], ["Al", 0.0171, 0.7812, 0.4248], ["O", 0.8041, 0.4604, 0.3171], ["Al", 0.3239, 0.6734, 0.8478], ["N", 0.2913, 0.5619, 0.7922], ["Al", 0.2456, 0.0701, 0.4175], ["O", 0.7476, 0.8417, 0.8536], ["N", 0.3229, 0.8306, 0.8345], ["O", 0.8576, 0.4572, 0.5269], ["O", 0.9201, 0.1522, 0.7117], ["Al", 0.7542, 0.3042, 0.5538], ["Al", 0.0631, 0.9432, 0.7407], ["O", 0.3607, 0.1796, 0.6261], ["Al", 0.0299, 0.3209, 0.6099], ["N", 0.0117, 0.9244, 0.3043], ["Al", 0.931, 0.0508, 0.6559], ["O", 0.2053, 0.8818, 0.6367], ["O", 0.4445, 0.0875, 0.7823], ["Al", 0.7368, 0.2251, 0.4366], ["Al", 0.3513, 0.8575, 0.4057], ["Al", 0.8165, 0.8319, 0.7145], ["O", 0.6893, 0.0599, 0.7887], ["O", 0.836, 0.8688, 0.5053], ["O", 0.9126, 0.0995, 0.851], ["O", 0.7565, 0.7036, 0.3034], ["N", 0.7566, 0.1822, 0.3622], ["Al", 0.7409, 0.0831, 0.7222], ["O", 0.3635, 0.3946, 0.6152], ["Al", 0.5319, 0.717, 0.5562], ["O", 0.6914, 0.3401, 0.4106], ["O", 0.423, 0.0359, 0.5551], ["O", 0.4005, 0.8704, 0.4747], ["Al", 0.2858, 0.4399, 0.6631], ["O", 0.7153, 0.6683, 0.6972], ["O", 0.9035, 0.8387, 0.7729], ["Al", 0.3035, 0.6921, 0.482], ["O", 0.0202, 0.6765, 0.692], ["O", 0.4602, 0.1256, 0.8746], ["Al", 0.6231, 0.4342, 0.8086], ["O", 0.4836, 0.6417, 0.2701], ["O", 0.1445, 0.6296, 0.5062], ["O", 0.8308, 0.996, 0.6023], ["N", 0.438, 0.3536, 0.8081], ["Al", 0.339, 0.9127, 0.7735], ["Al", 0.2981, 0.0207, 0.5973], ["N", 0.1462, 0.0265, 0.5731], ["Al", 0.4833, 0.185, 0.513], ["O", 0.738, 0.8579, 0.2222], ["N", 0.9812, 0.927, 0.6771], ["Al", 0.5735, 0.4979, 0.5059], ["Al", 0.5259, 0.9845, 0.5191], ["Al", 0.7304, 0.5207, 0.6924], ["Al", 0.1804, 0.5539, 0.5656], ["Al", 0.5999, 0.699, 0.8321], ["O", 0.6908, 0.6063, 0.8328], ["O", 0.5463, 0.2506, 0.3064], ["O", 0.9349, 0.1201, 0.5028], ["O", 0.6174, 0.5008, 0.3745], ["Al", 0.3724, 0.1789, 0.31], ["O", 0.6542, 0.0638, 0.659], ["Al", 0.66, 0.9275, 0.6273], ["O", 0.8155, 0.4548, 0.6583], ["N", 0.3271, 0.4584, 0.354], ["O", 0.2853, 0.0136, 0.2927], ["O", 0.5537, 0.7468, 0.7767], ["N", 0.353, 0.6062, 0.5326], ["Al", 0.5914, 0.1277, 0.8267], ["Al", 0.2292, 0.2179, 0.6002], ["O", 0.3057, 0.2894, 0.2811], ["Al", 0.411, 0.9553, 0.8898], ["Al", 0.0926, 0.2138, 0.7161], ["O", 0.4196, 0.5867, 0.6929], ["O", 0.8565, 0.2735, 0.6046], ["H", 0.7498, 0.9461, 0.2171], ["H", 0.5447, 0.371, 0.2642], ["H", 0.9857, 0.8895, 0.2674], ["H", 0.0592, 0.0261, 0.2995], ["H", 0.2224, 0.1311, 0.8956], ["H", 0.1157, 0.5355, 0.9087], ["H", 0.1525, 0.9979, 0.8621], ["H", 0.49, 0.6819, 0.9144]]}, "definitions": "The barrier for holes is the channel's valence edge less the insulator's, and that for electrons is the insulator's conduction edge less the channel's. By our own rule, the glass's valence edge passes over one filled level for every 20 anions, which in oxides usually puts it 0.2 to 0.7 eV under the highest, and with nitrogen can put it further. Its conduction edge passes over up to as many empty levels that are spread over fewer than ten atoms.", "run_times": ["r²SCAN and HSE06 on the channel in our DFT code, 2 runs (3 to 12 atoms): 10 to 58 s each on 16 vCPUs (AMD EPYC).", "melt, quench and vibrations of the glass with PET-MAD, 6 runs (130 atoms): 1,934 to 3,005 s each on 4 vCPUs (AMD EPYC).", "r²SCAN relaxation of the glass in our DFT code, 6 runs (130 atoms): 76 to 394 s each on 16 vCPUs (AMD EPYC, Intel Xeon).", "levels of the glass in our DFT code, once with HSE06 and twice with dielectric-dependent PBE0, 6 runs (130 atoms): 138 to 437 s each on 16 vCPUs (AMD EPYC, Intel Xeon).", "melt and quench of the film with PET-MAD, 16 runs (163 atoms): 1,079 to 4,240 s each on 4 vCPUs (AMD EPYC, Intel Xeon).", "relaxation of the sheet on the film with PET-MAD and D3, 16 runs (199 atoms): 405 to 854 s each on 4 vCPUs (AMD EPYC, Intel Xeon).", "r²SCAN+rVV10 relaxation of the stack in our DFT code, 16 runs (199 atoms): 70 to 123 s each on 16 vCPUs (AMD EPYC)."]}